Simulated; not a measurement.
{"formula": "NaTlBaCl6", "space_group": "P312", "property": "orbital make-up of the electronic states", "method": {"name": "r²SCAN+rVV10, with Löwdin's projections of the states", "program": "our DFT code", "known_error": "In our tests on 61 crystals, our DFT code and VASP agreed within 0.05 eV on a centre and 1 point on a share nine times in ten, but another choice of orbitals often changes a share by 10 to 60% of itself, and typically moves a centre by 0.1 eV, or by 0.3 for an early metal's d and 0.7 for a metal's p."}, "notes": ["Our DFT code projects the states on free atoms' orbitals, made orthogonal by Löwdin's method, and our own script averages over energy, so counts and shares are approximate.", "A shell's centre is the mean energy of the middle 80% of its filled states, over all its element's atoms, and its marks are the means around their 10% and 90% points. Its count includes its share of the bonds, so a formally empty shell has one too.", "Energies are from the valence-band top, and states are counted down to −17 eV. A shell may have gaps between its marks, so its centre is a mean and needn't be a level. Weight in a distant band can pull a mark far out, and the centre too.", "The shares of the highest filled and the lowest empty state are means over any states that are degenerate with them. Those within 0.3 eV can differ, since a flatter band nearby can outweigh that state.", "The rest of the states lies in shells that aren't named, such as most elements' outer s, or in no orbital, as between the atoms. Most metals' empty p shells aren't projected on, so their neighbours' counts and shares take in part of that weight.", "The empty d shell of Ba is projected on for the shares, and not for the counts.", "The d shell of Ba is wide enough to take in part of the neighbours' states, so its weight in the filled states can be too high.", "These states are calculated without spin–orbit coupling, which would split Ba 5p and Tl 6p.", "The remaining notes are on the crystal's structure and ground state.", "The gap of a halide in r²SCAN+rVV10 is typically 25 to 35% too narrow, by our tests."], "values": {"filled_shells": {"Tl 6s": {"electrons_per_atom": 1.0, "centre_eV": -5.33, "lower_mark_eV": -12.4, "upper_mark_eV": -4.7}, "Tl 6p": {"electrons_per_atom": 1.3, "centre_eV": null, "lower_mark_eV": null, "upper_mark_eV": -1.8}, "Ba 5p": {"electrons_per_atom": 6.0, "centre_eV": -10.42, "lower_mark_eV": -10.8, "upper_mark_eV": -10.2}, "Cl 3p": {"electrons_per_atom": 5.6, "centre_eV": -0.83, "lower_mark_eV": -2.4, "upper_mark_eV": -0.1}}, "shares_within_0.3_eV_of_the_valence_band_top_percent": {"Cl 3p": 98, "Ba 5d": 1, "the rest": 2}, "shares_within_0.3_eV_of_the_conduction_band_bottom_percent": {"Cl 3p": 44, "Tl 6s": 44, "Ba 5d": 4, "the rest": 8}, "shares_of_the_highest_filled_state_percent": {"Cl 3p": 99, "Ba 5d": 1, "the rest": 1}, "shares_of_the_lowest_empty_state_percent": {"Tl 6s": 40, "Cl 3p": 40, "Ba 5d": 1, "the rest": 19}}, "structure": {"cell": {"a": 6.91, "c": 6.517}, "sites": [["Na", "1a", 0, 0, 0], ["Tl", "1c", "1/3", "2/3", 0], ["Ba", "1f", "2/3", "1/3", 0.5], ["Cl", "6l", 0.0389, 0.3482, 0.2315]], "relaxed_in": "r²SCAN+rVV10", "starting_structure": "a calculated one from the Alexandria database"}, "ground_state": {"method": "r²SCAN+rVV10", "program": "our DFT code", "energy_above_hull_meV_per_atom": 43, "magnetic_order": "none"}, "notes_on_the_results": {"notes": ["Part of Tl 6p lies far down, among the s bands, which pull its lower mark down to −13.3 eV, and can pull its centre too, which comes out at −6.35 eV, so neither is given as a value.", "The highest energy at which Ba 5p holds most of the states is −10.33 eV, and the next band begins 0.60 eV above that."]}, "run_times": {"this_property": ["Our DFT code, r²SCAN+rVV10 single point with density of states, 2 runs (9 atoms, 100 k-points, 900-point k-mesh for the density of states): 12 to 30 s each on 16 vCPUs.", "Of these, the runs added for the analysis of the shells (methods run: r²SCAN+rVV10) used 3.2 vCPU-minutes.", "Of these, the runs added for the analysis of the band edges (methods run: r²SCAN+rVV10) used 8.0 vCPU-minutes.", "A calculation may also rest on runs that weren't added for it."]}}